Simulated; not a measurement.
{"formula": "Ti2AsTe2", "space_group": "R-3m", "property": "electric field gradients and quadrupole couplings", "method": {"name": "r²SCAN+rVV10", "program": "dft", "known_error": "In our tests on 74 crystals, 83 quadrupole couplings of various elements lay typically 10% from the measured ones, and within 25% four times in five, though small ones can be far off."}, "notes": ["The gradients are for atoms at rest. Vzz is the tensor's principal value of largest size. A coupling is the size of eQVzz/h, for the isotope's tabulated quadrupole moment Q (Stone, IAEA, INDC(NDS)-0833, 2021).", "Spin–orbit coupling is left out, which can move the gradients at and beside Te. In our tests it moved some heavy elements' by next to nothing, and Bi's in Bi₂Se₃ by over half."], "caution": "Some of these results are doubtful; see the notes after them.", "values": {"sites": {"Ti": {"Vzz_1e21_V_per_m2": -1.48, "asymmetry": 0.0, "isotope": "49Ti", "quadrupole_coupling_size_MHz": 8.86, "highest_NQR_line_MHz": 1.9}, "As": {"Vzz_1e21_V_per_m2": -0.48, "asymmetry": 0.0, "Vzz_axis": "along c", "isotope": "75As", "quadrupole_coupling_size_MHz": 3.61, "highest_NQR_line_MHz": 1.8}, "Te": {"Vzz_1e21_V_per_m2": -10.3, "asymmetry": 0.0}}}, "structure": {"cell": {"a": 3.713, "c": 28.931}, "sites": [["Ti", "6c", 0, 0, 0.3822], ["As", "3a", 0, 0, 0], ["Te", "6c", 0, 0, 0.2238]], "relaxed_in": "r²SCAN+rVV10", "starting_structure": "a calculated one, made by putting other elements into a structure from the Materials Project or the Crystallography Open Database and relaxing it with the learned potential PET-OMat"}, "ground_state": {"method": "r²SCAN+rVV10", "program": "dft", "energy_above_hull_meV_per_atom": 0, "magnetic_order": "none"}, "notes_on_the_results": {"notes": ["By Löwdin's projections, As's p orbital along the axis of Vzz holds 1.34 electrons, and the two across it 1.34 each on average. These counts move charge from anions to cations, so they compare only between sites with like neighbours, and to about 0.03 electron. In our tests an imbalance of under 0.2 electron followed the gradient poorly.", "At Ti and Te, a coarser mesh of k-points may change the gradient by up to a quarter, or by 0.04 × 10²¹ V/m² where it is small."]}, "run_times": {"this_property": ["r²SCAN+rVV10 single point with electric field gradients, 2 runs (5 atoms): 8 s (2,000 k-points) and 14 s (4,624 k-points) on 16 vCPUs (AMD EPYC).", "r²SCAN+rVV10 single point (5 atoms, 784 k-points): 17 s on 4 vCPUs (AMD EPYC).", "Together these used 7.0 vCPU-minutes."]}}